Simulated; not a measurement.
{"formula": "LaEuCuO4", "space_group": "I4mm", "property": "orbital make-up of the electronic states", "method": {"name": "r²SCAN+U (U = 3 eV on Cu), with Löwdin's projections of the states", "program": "our DFT code", "known_error": "In our tests on eleven compounds of Cr to Ni, VASP's U, which acts on other orbitals than our DFT code's, gave the d states 1 to 9 points more of the valence edge, in one made the lowest empty state another band's, and moved the d states' centre up by up to 0.4 eV and the anion's p down by up to 0.6 in the five where those were compared, while another choice of orbitals often changes a share by 10 to 60% of itself."}, "notes": ["Our DFT code projects the states on free atoms' orbitals, made orthogonal by Löwdin's method, and our own script averages over energy, so counts and shares are approximate.", "A shell's centre is the mean energy of the middle 80% of its filled states, over all its element's atoms, and its marks are the means around their 10% and 90% points. Its count includes its share of the bonds, so a formally empty shell has one too.", "What a shell has below the lowest energy that is counted, as in the 2s bands of N, O and F, is left out, so its count can be short.", "Energies are from the valence-band top, and states are counted down to −12 eV. A shell may have gaps between its marks, so its centre is a mean and needn't be a level. Weight in a distant band can pull a mark far out, and the centre too.", "The U lowers the filled states of the shell that it acts on and raises the empty ones, so these figures depend on its size.", "The shares of the highest filled and the lowest empty state are means over any states that are degenerate with them. Those within 0.3 eV can differ, since a flatter band nearby can outweigh that state.", "The rest of the states lies in shells that aren't named, such as most elements' outer s, or in no orbital, as between the atoms. Most metals' empty p shells aren't projected on, so their neighbours' counts and shares take in part of that weight.", "The d shells of La and Eu are wide enough to take in part of the neighbours' states, so their weight in the filled states can be too high.", "The f shell of La is empty in the free atom, so its count is mixed in from other states, and its weight in the filled states depends much on the projection.", "These states are calculated without spin–orbit coupling, which would split Eu 4f.", "The remaining notes are on the crystal's structure and ground state.", "r²SCAN puts Eu's filled 4f levels too high, which narrows the gap of a compound of divalent Eu or closes it, and its volume can be 5% too small. It also binds trivalent Eu too weakly, by about 0.6 eV for each Eu atom beyond its usual error, in our test against measurement.", "Beside the open 4f shell of trivalent Ce, Eu or Yb, the gap in r²SCAN+U usually opens at the 4f levels, and was 4 to 8 times too narrow in our tests on five oxides.", "r²SCAN+U can choose the wrong magnetic order, or give one to a crystal that really has none."], "caution": "The crystal's structure or ground state is in some doubt; see the notes after the results.", "values": {"filled_shells": {"La 5d": {"electrons_per_atom": 1.2, "centre_eV": -2.52, "lower_mark_eV": -4.2, "upper_mark_eV": -1.2}, "La 4f": {"electrons_per_atom": 0.2, "centre_eV": -1.5, "lower_mark_eV": -3.0, "upper_mark_eV": -0.5}, "Eu 5d": {"electrons_per_atom": 1.2, "centre_eV": -2.58, "lower_mark_eV": -4.4, "upper_mark_eV": -1.3}, "Eu 4f": {"electrons_per_atom": 6.2, "centre_eV": -0.85, "lower_mark_eV": -1.7, "upper_mark_eV": -0.2}, "Cu 3d": {"electrons_per_atom": 9.2, "centre_eV": -4.18, "lower_mark_eV": -5.6, "upper_mark_eV": -2.1}, "O 2p": {"electrons_per_atom": 4.8, "centre_eV": -2.12, "lower_mark_eV": -4.6, "upper_mark_eV": -0.8}}, "shares_within_0.3_eV_of_the_valence_band_top_percent": {"Eu 4f": 68, "O 2p": 27, "La 4f": 1, "La 5d": 1, "Eu 5d": 1, "the rest": 2}, "shares_within_0.3_eV_of_the_conduction_band_bottom_percent": {"Eu 4f": 72, "O 2p": 14, "Cu 3d": 9, "Eu 5d": 1, "the rest": 4}, "shares_of_the_highest_filled_state_percent": {"O 2p": 50, "Eu 4f": 46, "La 4f": 1, "La 5d": 1, "the rest": 2}, "shares_of_the_lowest_empty_state_percent": {"Cu 3d": 68, "O 2p": 12, "Eu 4f": 1, "Eu 5d": 1, "La 5d": 1, "the rest": 18}}, "structure": {"cell": {"a": 3.946, "c": 12.267}, "sites": [["La", "2a", 0, 0, 0], ["Eu", "2a", 0, 0, 0.2967], ["Cu", "2a", 0, 0, 0.6573], ["O", "4b", 0, 0.5, 0.1555], ["O", "4b", 0, 0.5, 0.3955]], "relaxed_in": "r²SCAN+U (U = 3 eV on Cu)", "starting_structure": "a calculated one, made by putting other elements into a structure from the Materials Project or the Crystallography Open Database and relaxing it with the learned potential PET-OMat"}, "ground_state": {"method": "r²SCAN+U", "program": "our DFT code", "energy_above_hull_meV_per_atom": 0, "magnetic_order": "antiferromagnetic"}, "notes_on_the_results": {"notes": ["The remaining notes are on the crystal's structure and ground state.", "Its Eu has a moment of about 6 μB, which marks it as trivalent, or nearly so. The real trivalent ion has no moment in its ground state, since its orbital moment, which is left out here, cancels its spin. r²SCAN+U also puts its one empty majority-spin 4f level at or just above the Fermi level, which closes any real gap or makes it far too narrow.", "The electrons with a U may settle in several states, and this is the lowest that a search found in this cell."]}, "run_times": {"this_property": ["Our DFT code, r²SCAN+U single point with density of states (14 atoms, 6×6×6 k-mesh, 1,210-point k-mesh for the density of states, spin-polarised): 89 s on 16 vCPUs (AMD EPYC)."]}}